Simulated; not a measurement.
{"formula": "CdInAlCl6", "space_group": "P312", "property": "relaxed structure and formation energy", "method": {"name": "r²SCAN+rVV10", "program": "dft"}, "notes": ["A learned potential took the relaxation's first steps, and DFT finished it. No distortion of lower symmetry was looked for, except any that an order of spins or orbitals brings, so the crystal may be unstable against one.", "The hull is built from a list of measured and predicted phases of these elements, in the same method. Most of those were relaxed by a learned potential and then loosely by DFT, which in a few left the potential's cell as it was.", "The formation energy is relative to hcp Cd, fcc In, fcc Al and Cl₂ molecules.", "Our list of phases has no other structure of this formula, so none was compared.", "The gap of a halide in r²SCAN+rVV10 is typically 25 to 35% too narrow, by our tests."], "values": {"formation_energy_eV_per_atom": -1.49, "energy_above_hull_meV_per_atom": 59, "cohesive_energy_eV_per_atom": 3.22, "band_gap_eV": 3.53, "gap_is_direct": false, "least_direct_gap_eV": 3.69, "density_g_per_cm3": 3.13, "volume_Å3_per_atom": 27.49, "magnetic_order": "none", "dimensions_of_bonding": 3, "is_polar": false, "nearest_neighbours_Å": {"Al–Cl": 2.34, "Cd–Cl": 2.62, "In–Cl": 3.13}, "neighbours": {"Cd": "6 Cl at 2.62 Å [CdCl₆ octahedron, angles 77 to 95°]", "In": "6 Cl at 3.13 Å [InCl₆ octahedron, angles 82 to 102°]", "Al": "6 Cl at 2.34 Å [AlCl₆ octahedron, angles 88 to 94°]", "Cl": "1 Al at 2.34 Å, 1 Cd at 2.62 Å (Al–Cl–Cd 98°) and 1 In at 3.13 Å"}, "shortest_distances_of_other_pairs_Å": {"Cd–Al": 3.74}, "lowest_mixture_of_other_formulas": [{"formula": "InAlCl4", "space_group": "P2_1/c", "share_of_atoms": 0.667, "formation_energy_eV_per_atom": -1.61, "structure_is_by_analogy": true}, {"formula": "CdCl2", "space_group": "R-3m", "share_of_atoms": 0.333, "formation_energy_eV_per_atom": -1.429, "structure_is_from": "the Materials Project"}], "energy_above_that_mixture_meV_per_atom": 59}, "structure": {"cell": {"a": 6.474, "c": 6.817}, "sites": [["Cd", "1a", 0, 0, 0], ["In", "1d", "1/3", "2/3", 0.5], ["Al", "1e", "2/3", "1/3", 0], ["Cl", "6l", 0.3662, 0.0501, 0.7982]], "relaxed_in": "r²SCAN+rVV10", "before_relaxation": {"source": "a calculated one from the Alexandria database", "space_group": "P312", "cell": {"a": 6.59, "c": 6.993}, "sites": [["Cd", "1a", 0, 0, 0], ["In", "1d", "1/3", "2/3", 0.5], ["Al", "1e", "2/3", "1/3", 0], ["Cl", "6l", 0.3681, 0.053, 0.8021]]}}, "notes_on_the_results": {"notes": ["Through its 6 Cl, Cd shares edges with 3 Al, and corners with 6 In. Through its 6 Cl, In shares corners with 6 Cd and 6 Al. Through its 6 Cl, Al shares edges with 3 Cd, and corners with 6 In.", "No moments survive from a start with parallel spins.", "The band gap is indirect, from a point near k = (0.32, 0.32, 0.17) to A. The least direct gap lies at A. Here k is in the reciprocal axes of the conventional cell."], "on_the_method": {"known_error": "On compounds with a large volume per atom in our tests, it missed measured formation enthalpies by 0.06 eV per atom and volumes by 1.7% on average. Its competing phases and elements may have used any of our builds. Put on one zero, their energies agreed within 0.13 meV per atom in nine of ten, but about one magnetic run in fifty ended in another state."}}, "run_times": {"relaxation_and_ground_state": ["The learned potential PET-MAD, first guess at the structure, which DFT may not use (9 atoms): 12 s on 4 vCPUs (Intel Xeon).", "r²SCAN+rVV10 single point (9 atoms, 4×4×4 k-mesh, spin-polarised): 20 s on 4 vCPUs (Intel Xeon).", "r²SCAN+rVV10 relaxation (9 atoms, 4×4×4 k-mesh, 7 steps): 33 s on 4 vCPUs (Intel Xeon).", "r²SCAN+rVV10 relaxation (9 atoms, 192 k-points, 2 steps): 9 s on 16 vCPUs (Intel Xeon).", "r²SCAN+rVV10 single point with band energies, 3 runs (9 atoms, 4×4×4 k-mesh): from 16 s (bands at 16 k-points) to 26 s (bands at 55 k-points) on 4 vCPUs (Intel Xeon), summing to 63 s.", "Together these used 11 vCPU-minutes."]}}